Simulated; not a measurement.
{"formula": "BaSm2CoO5", "space_group": "Immm", "property": "surface energy and band edges", "of": {"face": "(1 0 0)", "termination": "BaSm2CoO5, with BaSm2CoO5 at 1.89 Å beneath it as cut"}, "method": {"name": "r²SCAN+U (U = 2.3 eV on Co) on a slab", "program": "our DFT code", "known_error": "Magnets with a gap are untested, and on ten faces of other crystals ionisation energies were on average 0.8 eV too low in r²SCAN and 0.4 eV off in HSE06, and up to 1.7 and 1.1 too low. No slab in those tests had a U."}, "notes": ["The slab was started in the crystal's magnetic order, and no other was tried at the face.", "The band edges are the crystal's own, and leave out the face's states in the gap.", "The moments are sizes, for each element's outermost atoms, however deep those lie. Each is within a sphere whose radius is about 0.4 of its atom's shortest bond, so a change in that bond at the face changes the value by that alone.", "The cut breaks 11.6 Ba–O (2.98 Å), 11.6 Sm–O (2.46 Å) and 2.9 Co–O (1.90 Å) bonds per nm², for the two new faces together.", "In the slab's middle, the orbitals that have a U started from the crystal's own filling. Near its faces they went on from a thinner slab's, which had started from that too. The free atoms were slightly shaken. The outer ions' other fillings weren't searched, and one may lie lower.", "The band edges leave out the 4f levels of Sm, which may really lie in the gap and set the ionisation energy or the affinity.", "The slab is bare and stoichiometric. A learned potential (PET-OMat) chose its cut and starting positions, from which r²SCAN+U relaxed it, with its middle held. A reconstruction may have been missed.", "The remaining notes are on the crystal's structure and ground state.", "Sm is calculated as trivalent, with its 4f electrons held in the core, so their moment and levels are left out. Its PAW file is pslibrary's, regenerated with an added f projector that was set by agreement with VASP.", "Sm's empty 4f level may really lie below the conduction band, and narrow the gap.", "In our tests on oxides, the gap in r²SCAN with a U missed measured ones by 0.5 eV on average, and was about as often too wide as too narrow.", "r²SCAN+U can choose the wrong magnetic order, or give one to a crystal that really has none."], "caution": "Some of these results are doubtful; see the notes after them.", "structure": {"cell": {"a": 3.79, "b": 5.889, "c": 11.718}, "sites": [["Ba", "2a", 0, 0, 0], ["Sm", "4j", 0.5, 0, 0.2969], ["Co", "2c", 0.5, 0.5, 0], ["O", "2d", 0.5, 0, 0.5], ["O", "8l", 0, 0.2421, 0.3523]], "relaxed_in": "r²SCAN+U (U = 2.3 eV on Co)", "starting_structure": "a measured one from the Crystallography Open Database", "slab": {"atoms": 162, "thickness_A": 17.1, "surface_cell": {"a": 5.89, "b": 23.44, "gamma": 90.0}}}, "values": {"surface_energy_J_per_m2": 1.32, "ionisation_energy_eV": 3.52, "electron_affinity_eV": 1.24, "gap_at_face_eV": 2.06, "empty_surface_states_below_conduction_bottom_eV": 0.22, "tensile_surface_stress_averaged_over_directions_N_per_m": 1.3, "outer_atoms_move_out_from_slab_middle_A": {"O": {"least": -0.19, "greatest": 0.29}, "Sm": -0.11, "Co": 0.01, "Ba": -0.39}, "moment_within_spheres_of_topmost_atoms_μB": {"Co": 2.48}, "their_moment_within_spheres_in_the_crystal_μB": {"Co": 2.46}}, "ground_state": {"method": "r²SCAN+U", "program": "our DFT code", "energy_above_hull_meV_per_atom": 0, "magnetic_order_without_4f_moments": "antiferromagnetic"}, "notes_on_the_results": {"notes": ["The lowest of the face's empty states lies only 1.45 eV under the vacuum level, and so may reach well outside the face.", "A calculation of the band edges in HSE06 failed.", "The surface stress isn't converged with thickness: a thinner slab gives 1.8 N/m."]}, "run_times": {"this_property": ["The learned potential PET-OMat, first guess at the structure, which DFT may not use (18 atoms): 8 s on 4 vCPUs (AMD EPYC).", "The learned potential PET-OMat, screening and relaxations of candidate slabs, 6 runs: from 13 s (at most 96 atoms) to 10 min (at most 96 atoms, 12 faces) on 16 vCPUs (AMD EPYC), summing to 21 min.", "Our DFT code, r²SCAN+U single point, 11 runs (spin-polarised): from 19 s (18 atoms, 52 k-points) to 4.6 min (162 atoms, 4 k-points, cell with vacuum) on 16 vCPUs (AMD EPYC), summing to 19 min.", "Our DFT code, r²SCAN+U single point, 2 runs (18 atoms, spin-polarised): 22 s (45 k-points) and 27 s (48 k-points) on 4 vCPUs (AMD EPYC).", "Our DFT code, r²SCAN+U relaxation in a fixed cell, 8 runs (spin-polarised): from 30 s (18 atoms, 48 k-points, 5 steps) to 8.9 min (108 atoms, 6 k-points, cell with vacuum, 8 steps) on 16 vCPUs (AMD EPYC), summing to 25 min.", "Our DFT code, r²SCAN+U relaxation in a fixed cell (162 atoms, 3 k-points, spin-polarised, cell with vacuum, 6 steps): 11 min on 32 vCPUs (AMD EPYC).", "Our DFT code, r²SCAN+U single point with band energies, 3 runs (spin-polarised, cell with vacuum): from 2.1 min (54 atoms, 9 k-points, bands at 20 k-points) to 13 min (162 atoms, 4 k-points, bands at 14 k-points) on 16 vCPUs (AMD EPYC), summing to 21 min.", "Our DFT code, r²SCAN+U single point with band energies (18 atoms, 30 k-points, bands at 1 k-point, spin-polarised): 18 s on 4 vCPUs (AMD EPYC).", "Our DFT code, HSE06 single point with band energies (18 atoms, 30 k-points, bands at 2 k-points, spin-polarised): 3.7 min on 16 vCPUs (AMD EPYC).", "Our DFT code, HSE06 single point (72 atoms, 4 k-points, spin-polarised, cell with vacuum): 92 min on 32 vCPUs (AMD EPYC).", "Our DFT code, HSE06 single point (36 atoms, 4 k-points, spin-polarised, cell with vacuum): 29 min on 16 vCPUs (AMD EPYC).", "Our DFT code, HSE06 single point, with its SCF unconverged (108 atoms, 3 k-points, spin-polarised, cell with vacuum): 22 min on 32 vCPUs (AMD EPYC).", "Our DFT code, HSE06 single point, out of memory (108 atoms, 3 k-points, spin-polarised, cell with vacuum): 19 s on 16 vCPUs (AMD EPYC).", "Together these used 98 vCPU-hours.", "These runs were for 3 cuts of its faces together."]}}